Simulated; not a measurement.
{"formula": "RbBaNbSe4", "space_group": "P2_1/m", "property": "orbital make-up of the electronic states", "method": {"name": "r²SCAN+rVV10, with Löwdin's projections of the states", "program": "our DFT code", "known_error": "In our tests on 61 crystals, our DFT code and VASP agreed within 0.05 eV on a centre and 1 point on a share nine times in ten, but another choice of orbitals often changes a share by 10 to 60% of itself, and typically moves a centre by 0.1 eV, or by 0.3 for an early metal's d and 0.7 for a metal's p."}, "notes": ["Our DFT code projects the states on free atoms' orbitals, made orthogonal by Löwdin's method, and our own script averages over energy, so counts and shares are approximate.", "A shell's centre is the mean energy of the middle 80% of its filled states, over all its element's atoms, and its marks are the means around their 10% and 90% points. Its count includes its share of the bonds, so a formally empty shell has one too.", "Energies are from the valence-band top, and states are counted down to −17 eV. A shell may have gaps between its marks, so its centre is a mean and needn't be a level. Weight in a distant band can pull a mark far out, and the centre too.", "The shares of the highest filled and the lowest empty state are means over any states that are degenerate with them. Those within 0.3 eV can differ, since a flatter band nearby can outweigh that state.", "The rest of the states lies in shells that aren't named, such as most elements' outer s, or in no orbital, as between the atoms. Most metals' empty p shells aren't projected on, so their neighbours' counts and shares take in part of that weight.", "The empty d shell of Ba is projected on for the shares, and not for the counts.", "The d shell of Ba is wide enough to take in part of the neighbours' states, so its weight in the filled states can be too high.", "These states are calculated without spin–orbit coupling, which would split Ba 5p, Rb 4p and Se 4p.", "The remaining notes are on the crystal's structure and ground state.", "The gap in r²SCAN+rVV10 is typically 20 to 30% too narrow, by our tests."], "values": {"filled_shells": {"Rb 4p": {"electrons_per_atom": 6.0, "centre_eV": -10.19, "lower_mark_eV": -10.3, "upper_mark_eV": -10.1}, "Ba 5p": {"electrons_per_atom": 6.0, "centre_eV": -12.32, "lower_mark_eV": -12.8, "upper_mark_eV": -11.4}, "Nb 4d": {"electrons_per_atom": 4.0, "centre_eV": null, "lower_mark_eV": null, "upper_mark_eV": -1.5}, "Se 4p": {"electrons_per_atom": 4.8, "centre_eV": -1.58, "lower_mark_eV": -2.7, "upper_mark_eV": -0.4}}, "shares_within_0.3_eV_of_the_valence_band_top_percent": {"Se 4p": 93, "Ba 5d": 3, "Nb 4d": 2, "the rest": 2}, "shares_within_0.3_eV_of_the_conduction_band_bottom_percent": {"Nb 4d": 61, "Se 4p": 24, "Ba 5d": 8, "the rest": 8}, "shares_of_the_highest_filled_state_percent": {"Se 4p": 94, "Nb 4d": 2, "Ba 5d": 2, "the rest": 2}, "shares_of_the_lowest_empty_state_percent": {"Nb 4d": 65, "Se 4p": 20, "Ba 5d": 7, "the rest": 8}}, "structure": {"cell": {"a": 7.264, "b": 7.189, "c": 9.512, "beta": 108.55}, "sites": [["Rb", "2e", 0.2018, 0.25, 0.4226], ["Ba", "2e", 0.274, 0.25, 0.9565], ["Nb", "2e", 0.6948, 0.25, 0.7951], ["Se", "2e", 0.8728, 0.25, 0.0563], ["Se", "2e", 0.9061, 0.25, 0.6468], ["Se", "4f", 0.4803, 0.5115, 0.7433]], "relaxed_in": "r²SCAN+rVV10", "starting_structure": "a calculated one from the Alexandria database"}, "ground_state": {"method": "r²SCAN+rVV10", "program": "our DFT code", "energy_above_hull_meV_per_atom": 0, "magnetic_order": "none"}, "notes_on_the_results": {"notes": ["Part of Nb 4d lies far down, among the s bands, which pull its lower mark down to −6.9 eV, and can pull its centre too, which comes out at −2.24 eV, so neither is given as a value.", "The highest energy at which Rb 4p holds most of the states is −10.07 eV, and the next band begins 6.95 eV above that. The highest energy at which Ba 5p holds most of the states is −12.27 eV, with no empty range between that and the next filled states."]}, "run_times": {"this_property": ["Our DFT code, r²SCAN+rVV10 single point with density of states, 2 runs (14 atoms, 48 k-points, 384-point k-mesh for the density of states): 36 to 86 s each on 16 vCPUs.", "Of these, the runs added for the analysis of the shells (methods run: r²SCAN+rVV10) used 9.6 vCPU-minutes.", "Of these, the runs added for the analysis of the band edges (methods run: r²SCAN+rVV10) used 23 vCPU-minutes.", "A calculation may also rest on runs that weren't added for it."]}}